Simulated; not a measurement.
{"formula": "KGaCl4", "space_group": "Pnma", "property": "Bader charges", "method": {"name": "r²SCAN+rVV10, with Bader's analysis of the density", "program": "our DFT code", "known_error": "In our tests on over 100 crystals, our DFT code's and VASP's mean charges of an element differed by 0.01 e in the median, and by about 0.3 e at most, in perchlorates, where our DFT code's match a calculation with all the electrons."}, "notes": ["A Bader charge is not an oxidation state: in a salt it's usually smaller, and in an alloy it also counts how the atoms share the space.", "Our own script averages the atoms' charges, and gives any maximum of the density on a bond between two like atoms of a non-metal or metalloid to those atoms.", "The remaining notes are on the crystal's structure and ground state.", "The gap of a halide in r²SCAN+rVV10 is typically 25 to 35% too narrow, by our tests."], "values": {"mean_charges_e": {"K": 0.89, "Ga": 1.66, "Cl": -0.64}, "mean_basin_volumes_Å3": {"K": 22.8, "Ga": 10.6, "Cl": 33.9}}, "structure": {"cell": {"a": 10.29, "b": 7.007, "c": 9.411}, "sites": [["K", "4c", 0.1975, 0.25, 0.218], ["Ga", "4c", 0.0587, 0.25, 0.6851], ["Cl", "4c", 0.2378, 0.25, 0.5621], ["Cl", "4c", 0.3855, 0.25, 0.9476], ["Cl", "8d", 0.0583, 0.5018, 0.8218]], "relaxed_in": "r²SCAN+rVV10", "starting_structure": "a calculated one from the Materials Cloud three-dimensional crystals database, as copied in the data set Massive Atomic Diversity"}, "ground_state": {"method": "r²SCAN+rVV10", "program": "our DFT code", "energy_above_hull_meV_per_atom": 9, "magnetic_order": "none"}, "notes_on_the_results": {"notes": ["The remaining notes are on the crystal's structure and ground state.", "The crystal lies 9 meV per atom above another structure of this formula, a measured one (COD 2201772) in space group P2_1/c."]}, "run_times": {"this_property": ["Our DFT code, r²SCAN+rVV10 single point with Bader charges (24 atoms, 60 k-points): 20 s on 16 vCPUs (AMD EPYC)."]}}